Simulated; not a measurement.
{"formula": "Y2Fe5Ni3B2", "space_group": "P6mm", "property": "relaxed structure and formation energy", "method": {"name": "r²SCAN", "program": "dft", "known_error": "On magnetic metals in our tests, it missed measured formation enthalpies by 0.08 eV per atom and volumes by 2% on average. Its competing phases and elements may have used any of our builds. Put on one zero, their energies agreed within 0.13 meV per atom in nine of ten, but about one magnetic run in fifty ended in another state."}, "notes": ["A learned potential took the relaxation's first steps, and DFT finished it. No distortion of lower symmetry was looked for, except any that an order of spins or orbitals brings, so the crystal may be unstable against one.", "The hull is built from a list of measured and predicted phases of these elements, in the same method. Most of those were relaxed by a learned potential and then loosely by DFT, which in a few left the potential's cell as it was.", "In our tests the cohesive energies of 22 transition metals missed by 0.4 eV per atom on average, and a compound carries its elements' errors in proportion.", "The states at the Fermi level are averaged over about 0.1 eV.", "A label such as Y1 counts that element's sites, in the structure's order.", "Our list of phases has no other structure of this formula, so none was compared.", "r²SCAN puts the magnetic metals Cr, Fe and Co too low in energy beside many of their compounds, so one that has been made can seem unstable, most of all where that element is among its competing phases. In our tests, the formation energies of CoSb, Co₂P, Zr₂Co, HfCo₂, FeGe, FeSi and Cr₃Si lay about 0.1 to 0.2 eV per atom above measured ones, but those of Pt's alloys with Cr or Fe (CrPt₃, FePt, FePt₃ and Fe₃Pt) lay about as far below.", "r²SCAN can give a metal moments that are too large, or that the real one lacks, and can choose the wrong order."], "structure": {"cell": {"a": 5.084, "c": 6.912}, "sites": [["Y", "1a", 0, 0, 0], ["Y", "1a", 0, 0, 0.4998], ["Fe", "2b", "1/3", "2/3", 0.0183], ["Fe", "3c", 0.5, 0, 0.7275], ["Ni", "3c", 0.5, 0, 0.3056], ["B", "2b", "1/3", "2/3", 0.5125]], "relaxed_in": "r²SCAN", "before_relaxation": {"source": "a calculated one, made by putting other elements into a structure from the Materials Project or the Crystallography Open Database and relaxing it with the learned potential PET-OMat", "space_group": "P6mm", "cell": {"a": 5.051, "c": 6.905}, "sites": [["Y", "1a", 0, 0, 0], ["Y", "1a", 0, 0, 0.5001], ["Fe", "2b", "1/3", "2/3", 0.0077], ["Fe", "3c", 0.5, 0, 0.7252], ["Ni", "3c", 0.5, 0, 0.3023], ["B", "2b", "1/3", "2/3", 0.5119]]}}, "values": {"formation_energy_eV_per_atom": -0.289, "energy_above_hull_meV_per_atom": 21, "cohesive_energy_eV_per_atom": 5.11, "band_gap_eV": 0.0, "states_at_fermi_level_per_eV_per_atom": 0.39, "unenhanced_sommerfeld_coefficient_mJ_per_K2_per_mol_of_atoms": 0.92, "density_g_per_cm3": 7.03, "volume_Å3_per_atom": 12.89, "magnetic_order": "antiferromagnetic", "kind_of_order_is_decided_in_this_method": true, "net_moment_μB_per_formula_unit": 0.0, "dimensions_of_bonding": 3, "is_polar": true, "nearest_neighbours_Å": {"Ni–B": 2.05, "Fe–B": 2.09, "Fe–Ni": 2.47, "Y–Ni": 2.87, "Y–Fe": 2.94}, "neighbours": {"Y1": "12 Fe (6 at 2.94 and 6 at 3.16 Å), 6 Ni at 3.31 Å and 2 Y at 3.45 and 3.46 Å", "Y2": "6 Ni at 2.87 Å, 6 B at 2.94 Å, 6 Fe at 2.99 Å and 2 Y at 3.45 and 3.46 Å", "Fe1": "3 Ni at 2.47 Å, 6 Fe (3 at 2.49 and 3 at 2.94 Å) and 3 Y at 2.94 Å", "Fe2": "2 B at 2.09 Å (89° apart), 6 Fe (2 at 2.49 and 4 at 2.54 Å), 1 Ni at 2.92 Å and 4 Y (2 at 2.99 and 2 at 3.16 Å)", "Ni": "2 B at 2.05 Å (91° apart), 2 Fe at 2.47 Å, 4 Ni at 2.54 Å and 4 Y (2 at 2.87 and 2 at 3.31 Å) [1 more Fe at 2.92 Å]", "B": "3 Ni at 2.05 Å, 3 Fe at 2.09 Å and 3 Y at 2.94 Å [BNi₃Fe₃Y₃ tricapped trigonal prism]"}, "lowest_mixture_of_other_formulas": [{"formula": "YNi2B2", "space_group": "C2/c", "share_of_atoms": 0.396, "formation_energy_eV_per_atom": -0.594, "structure_is_from": "the Materials Project"}, {"formula": "Fe15Ni", "space_group": "Pm-3m", "share_of_atoms": 0.324, "formation_energy_eV_per_atom": -0.029, "structure_is_by_analogy": true}, {"formula": "YNi", "space_group": "Pnma", "share_of_atoms": 0.142, "formation_energy_eV_per_atom": -0.374, "structure_is_from": "the Materials Project"}, {"formula": "Y2Fe14B", "space_group": "P4_2/mnm", "share_of_atoms": 0.138, "formation_energy_eV_per_atom": -0.089, "structure_is_from": "the Materials Project"}], "energy_above_that_mixture_meV_per_atom": 21}, "notes_on_the_results": {"notes": ["The formation energy is relative to hcp Y (ferromagnetic in r²SCAN, unlike the real metal; the moments lower that metal by about 40 meV per Y atom), ferromagnetic bcc Fe, ferromagnetic fcc Ni and α-rhombohedral B."]}, "run_times": {"relaxation_and_ground_state": ["r²SCAN single point, 3 runs (12 atoms, spin-polarised): from 99 s (100 k-points) to 6.2 min (384 k-points, light settings) on 4 vCPUs, summing to 12 min.", "r²SCAN single point (12 atoms, 384 k-points, spin-polarised, light settings): 4.8 min on 16 vCPUs (AMD EPYC).", "r²SCAN relaxation, 2 runs (spin-polarised): 89 s (12 atoms, 384 k-points, 6 steps) and 98 s (24 atoms, 192 k-points, 5 steps) on 4 vCPUs (Intel Xeon).", "r²SCAN single point, 13 runs: from 13 s (12 atoms, 384 k-points, light settings) to 3.4 min (12 atoms, 384 k-points, spin-polarised, light settings) on 4 vCPUs, summing to 12 min.", "r²SCAN single point, 4 runs (spin-polarised): from 14 s (12 atoms, 384 k-points, light settings) to 46 s (24 atoms, 192 k-points, light settings) on 16 vCPUs, summing to 93 s.", "r²SCAN relaxation, with its SCF unconverged (12 atoms, 384 k-points, spin-polarised): 19 min on 4 vCPUs (Intel Xeon Platinum 8259CL).", "r²SCAN relaxation (12 atoms, 384 k-points, spin-polarised, 2 steps): 1.8 min on one H100 GPU.", "r²SCAN single point with band energies (24 atoms, 400 k-points, bands at 87 k-points, spin-polarised): 9.2 min on 4 vCPUs (Intel Xeon Platinum 8259CL).", "Together these used 5.5 vCPU-hours and 1.8 min of an H100."]}}